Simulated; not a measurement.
{"series": "Wurtzites with 4 Lu on cation sites, in a cell of 48 formula units, stress-free", "what_changes": "the host", "about": "These values are gathered from the members' own records, and the series may have further members that aren't given here. A pair of members is compared in the methods that have both. The methods disagree on it if two put it in opposite orders, each by more than any stated margin, and it's otherwise too close to tell if one is within that margin. Signs are counted likewise. A percentage is null where the mean size is within the margin. Agreement between methods doesn't show that they're right.", "quantities": [{"quantity": "the rock salt phase's energy over the wurtzite phase's, in meV per formula unit", "methods_and_checks": ["DFT, from structures that the learned potential PET-MAD proposed. Each semilocal functional has its own relaxations, and any other method is a single point on those of r²SCAN+rVV10. Rock salt's cations are always quasi-random. The nearest checks against measurements follow, for r²SCAN+rVV10. The dopant's share past which rock salt is lower than wurtzite, against where it first appears in films: 33% off on 4 values (mark 25%). This missed our marks. It's 49% against 35 to 40% in AlScN, 37% against 58% in ZnMgO, and 19% against 30% in AlCrN."], "members": [{"member": "AlN", "r²SCAN+rVV10": 307.5, "r²SCAN": 350.6, "PBEsol": 213.6, "LDA": 200.8, "HSE06": 305.6}, {"member": "GaN", "r²SCAN+rVV10": 747.1, "r²SCAN": 803.2, "PBEsol": 714.3, "LDA": 728.3, "HSE06": 813.2}, {"member": "Al0.75Sc0.25N", "r²SCAN+rVV10": 154.8, "r²SCAN": 200.9, "PBEsol": 76.7, "LDA": 56.6, "HSE06": 167.4}, {"member": "Al0.67Sc0.33N", "r²SCAN+rVV10": 97.0, "r²SCAN": 143.6, "PBEsol": 28.3, "LDA": 6.2, "HSE06": 114.3}, {"member": "Al0.83Sc0.17N", "r²SCAN+rVV10": 204.8, "r²SCAN": 250.0, "PBEsol": 121.0, "LDA": 103.5, "HSE06": 211.7}, {"member": "Ga0.75Sc0.25N", "r²SCAN+rVV10": 380.4, "r²SCAN": 436.8, "PBEsol": 357.0, "LDA": 350.6, "HSE06": 445.0}], "agreement": {"margin": 2.0, "all methods": {"on_each_member's_sign": {"agree": 6, "disagree": 0}, "on_each_pair's_order": {"agree": 15, "disagree": 0}}, "r²SCAN against r²SCAN+rVV10": {"on_each_member's_sign": {"agree": 6, "disagree": 0}, "on_each_pair's_order": {"agree": 15, "disagree": 0}, "mean_difference": 48.9, "mean_absolute_difference_as_percent_of_the_mean_size": 15.5, "mean_absolute_difference_in_changes_between_members_as_percent_of_their_mean_size": 2.5}, "PBEsol against r²SCAN+rVV10": {"on_each_member's_sign": {"agree": 6, "disagree": 0}, "on_each_pair's_order": {"agree": 15, "disagree": 0}, "mean_difference": -63.5, "mean_absolute_difference_as_percent_of_the_mean_size": 20.1, "mean_absolute_difference_in_changes_between_members_as_percent_of_their_mean_size": 12.8}, "LDA against r²SCAN+rVV10": {"on_each_member's_sign": {"agree": 6, "disagree": 0}, "on_each_pair's_order": {"agree": 15, "disagree": 0}, "mean_difference": -74.3, "mean_absolute_difference_as_percent_of_the_mean_size": 23.6, "mean_absolute_difference_in_changes_between_members_as_percent_of_their_mean_size": 16.4}, "HSE06 against r²SCAN+rVV10": {"on_each_member's_sign": {"agree": 6, "disagree": 0}, "on_each_pair's_order": {"agree": 15, "disagree": 0}, "mean_difference": 27.6, "mean_absolute_difference_as_percent_of_the_mean_size": 9.0, "mean_absolute_difference_in_changes_between_members_as_percent_of_their_mean_size": 12.8}}}, {"quantity": "the wurtzite phase's gap, in eV", "methods_and_checks": ["DFT, from structures that the learned potential PET-MAD proposed. Each semilocal functional has its own relaxations, and any other method is a single point on those of r²SCAN+rVV10. The gap counts a defect's level. The nearest checks against measurements follow. The HSE06 gap, against AlScN, AlBN, AlYN and ZnMgO films: 12% off on 13 values (mark 10%); the changes are 39% off; 7 of 8 go the right way. This missed our marks."], "members": [{"member": "AlN", "r²SCAN+rVV10": 4.41, "r²SCAN": 4.42, "PBEsol": 3.7, "LDA": 3.97, "HSE06": 5.18}, {"member": "GaN", "r²SCAN+rVV10": 2.41, "r²SCAN": 2.4, "PBEsol": 1.95, "LDA": 2.19, "HSE06": 3.27}, {"member": "Al0.75Sc0.25N", "r²SCAN+rVV10": 3.74, "r²SCAN": 3.78, "PBEsol": 3.27, "LDA": 3.24, "HSE06": 4.65}, {"member": "Al0.67Sc0.33N", "r²SCAN+rVV10": 3.59, "r²SCAN": 3.63, "PBEsol": 3.11, "LDA": 3.07, "HSE06": 4.43}, {"member": "Al0.83Sc0.17N", "r²SCAN+rVV10": 4.02, "r²SCAN": 4.05, "PBEsol": 3.53, "LDA": 3.52, "HSE06": 4.88}, {"member": "Ga0.75Sc0.25N", "r²SCAN+rVV10": 2.76, "r²SCAN": 2.77, "PBEsol": 2.32, "LDA": 2.51, "HSE06": 3.56}], "agreement": {"margin": 0.03, "all methods": {"on_each_member's_sign": {"agree": 6, "disagree": 0}, "on_each_pair's_order": {"agree": 15, "disagree": 0}}, "r²SCAN against r²SCAN+rVV10": {"on_each_member's_sign": {"agree": 6, "disagree": 0}, "on_each_pair's_order": {"agree": 15, "disagree": 0}, "mean_difference": 0.02, "mean_absolute_difference_as_percent_of_the_mean_size": 0.7, "mean_absolute_difference_in_changes_between_members_as_percent_of_their_mean_size": 2.6}, "PBEsol against r²SCAN+rVV10": {"on_each_member's_sign": {"agree": 6, "disagree": 0}, "on_each_pair's_order": {"agree": 15, "disagree": 0}, "mean_difference": -0.508, "mean_absolute_difference_as_percent_of_the_mean_size": 14.6, "mean_absolute_difference_in_changes_between_members_as_percent_of_their_mean_size": 10.4}, "LDA against r²SCAN+rVV10": {"on_each_member's_sign": {"agree": 6, "disagree": 0}, "on_each_pair's_order": {"agree": 15, "disagree": 0}, "mean_difference": -0.405, "mean_absolute_difference_as_percent_of_the_mean_size": 11.6, "mean_absolute_difference_in_changes_between_members_as_percent_of_their_mean_size": 16.6}, "HSE06 against r²SCAN+rVV10": {"on_each_member's_sign": {"agree": 6, "disagree": 0}, "on_each_pair's_order": {"agree": 15, "disagree": 0}, "mean_difference": 0.84, "mean_absolute_difference_as_percent_of_the_mean_size": 24.1, "mean_absolute_difference_in_changes_between_members_as_percent_of_their_mean_size": 6.5}}}, {"quantity": "the barrier to uniform reversal by the layered hexagonal structure, in meV per formula unit", "methods_and_checks": ["DFT, from structures that the learned potential PET-MAD proposed. Each semilocal functional has its own relaxations, and any other method is a single point on those of r²SCAN+rVV10. A barrier is its top over the starting state, so it leaves out the larger climb from any lower structure on the way. Barriers have no measured values. The nearest checks against measurements follow, for r²SCAN+rVV10. The steepest slope of a uniform reversal's energy against its polarisation, in stress-free cells, against alloy films' coercive fields: 4.0 times as large on 9 values (mark 50%). This missed our marks. In clamped AlScN it's 6 times. Films switch by nuclei and moving walls. That slope's relative changes, against those of coercive fields: the changes are 39% off; 12 of 14 go the right way. This met our marks."], "members": [{"member": "AlN", "r²SCAN+rVV10": 204.8, "r²SCAN": 214.0, "PBEsol": 170.0, "LDA": 168.4, "HSE06": 203.7}, {"member": "GaN", "r²SCAN+rVV10": 415.9, "r²SCAN": 422.9, "PBEsol": 393.9, "LDA": 408.4, "HSE06": 418.7}, {"member": "Al0.75Sc0.25N", "r²SCAN+rVV10": 110.1, "r²SCAN": 119.7, "PBEsol": 77.5, "LDA": 71.9, "HSE06": 110.0}, {"member": "Al0.67Sc0.33N", "r²SCAN+rVV10": 73.9, "r²SCAN": 83.7, "PBEsol": 45.5, "LDA": 38.5, "HSE06": 75.0}, {"member": "Al0.83Sc0.17N", "r²SCAN+rVV10": 139.3, "r²SCAN": 149.3, "PBEsol": 104.2, "LDA": 99.3, "HSE06": 138.8}, {"member": "Ga0.75Sc0.25N", "r²SCAN+rVV10": 213.7, "r²SCAN": 224.5, "PBEsol": 194.5, "LDA": 195.9, "HSE06": 222.7}], "agreement": {"margin": 2.0, "all methods": {"on_each_member's_sign": {"agree": 6, "disagree": 0}, "on_each_pair's_order": {"agree": 15, "disagree": 0}}, "r²SCAN against r²SCAN+rVV10": {"on_each_member's_sign": {"agree": 6, "disagree": 0}, "on_each_pair's_order": {"agree": 15, "disagree": 0}, "mean_difference": 9.4, "mean_absolute_difference_as_percent_of_the_mean_size": 4.9, "mean_absolute_difference_in_changes_between_members_as_percent_of_their_mean_size": 1.0}, "PBEsol against r²SCAN+rVV10": {"on_each_member's_sign": {"agree": 6, "disagree": 0}, "on_each_pair's_order": {"agree": 15, "disagree": 0}, "mean_difference": -28.7, "mean_absolute_difference_as_percent_of_the_mean_size": 14.9, "mean_absolute_difference_in_changes_between_members_as_percent_of_their_mean_size": 5.9}, "LDA against r²SCAN+rVV10": {"on_each_member's_sign": {"agree": 6, "disagree": 0}, "on_each_pair's_order": {"agree": 15, "disagree": 0}, "mean_difference": -29.2, "mean_absolute_difference_as_percent_of_the_mean_size": 15.1, "mean_absolute_difference_in_changes_between_members_as_percent_of_their_mean_size": 10.8}, "HSE06 against r²SCAN+rVV10": {"on_each_member's_sign": {"agree": 6, "disagree": 0}, "on_each_pair's_order": {"agree": 15, "disagree": 0}, "mean_difference": 1.87, "mean_absolute_difference_as_percent_of_the_mean_size": 1.3, "mean_absolute_difference_in_changes_between_members_as_percent_of_their_mean_size": 3.0}}}, {"quantity": "the barrier on the lowest free path found, in meV per formula unit", "methods_and_checks": ["DFT, from structures that the learned potential PET-MAD proposed. Each semilocal functional has its own relaxations, and any other method is a single point on those of r²SCAN+rVV10. A barrier is its top over the starting state, so it leaves out the larger climb from any lower structure on the way. On a free path the rows of atoms needn't reverse in step, so its barrier depends on the cell's size. The main method is r²SCAN+rVV10. The other methods have only the saddle that is highest in the main one. Barriers have no measured values. The nearest checks against measurements follow, for r²SCAN+rVV10. The steepest slope of a uniform reversal's energy against its polarisation, in stress-free cells, against alloy films' coercive fields: 4.0 times as large on 9 values (mark 50%). This missed our marks. In clamped AlScN it's 6 times. Films switch by nuclei and moving walls. That slope's relative changes, against those of coercive fields: the changes are 39% off; 12 of 14 go the right way. This met our marks."], "members": [{"member": "AlN", "r²SCAN+rVV10": 77.2, "r²SCAN": 74.0, "PBEsol": 75.3, "LDA": 78.4, "HSE06": 72.7}, {"member": "GaN", "r²SCAN+rVV10": 105.4, "r²SCAN": 99.3, "PBEsol": 98.5, "LDA": 105.7, "HSE06": 95.0}, {"member": "Al0.75Sc0.25N", "r²SCAN+rVV10": 67.0, "r²SCAN": 64.9, "PBEsol": 62.0, "LDA": 63.8, "HSE06": 62.4}, {"member": "Al0.67Sc0.33N", "note": "Its own record lists a doubt. In PBEsol and LDA no saddle was found near the free path's top, so it has no value there.", "r²SCAN+rVV10": 60.6, "r²SCAN": 61.9, "HSE06": 59.1}, {"member": "Al0.83Sc0.17N", "r²SCAN+rVV10": 66.5, "r²SCAN": 64.1, "PBEsol": 64.0, "LDA": 66.4, "HSE06": 62.2}, {"member": "Ga0.75Sc0.25N", "r²SCAN+rVV10": 82.0, "r²SCAN": 78.0, "PBEsol": 76.6, "LDA": 80.9, "HSE06": 75.5}], "agreement": {"margin": 2.0, "all methods": {"on_each_member's_sign": {"agree": 6, "disagree": 0}, "on_each_pair's_order": {"agree": 13, "disagree": 0, "too_close_to_tell": 2}}, "r²SCAN against r²SCAN+rVV10": {"on_each_member's_sign": {"agree": 6, "disagree": 0}, "on_each_pair's_order": {"agree": 14, "disagree": 0, "too_close_to_tell": 1}, "mean_difference": -2.75, "mean_absolute_difference_as_percent_of_the_mean_size": 4.2, "mean_absolute_difference_in_changes_between_members_as_percent_of_their_mean_size": 15.5}, "HSE06 against r²SCAN+rVV10": {"on_each_member's_sign": {"agree": 6, "disagree": 0}, "on_each_pair's_order": {"agree": 14, "disagree": 0, "too_close_to_tell": 1}, "mean_difference": -5.3, "mean_absolute_difference_as_percent_of_the_mean_size": 6.9, "mean_absolute_difference_in_changes_between_members_as_percent_of_their_mean_size": 18.2}, "PBEsol against r²SCAN+rVV10": {"on_each_member's_sign": {"agree": 5, "disagree": 0}, "on_each_pair's_order": {"agree": 8, "disagree": 0, "too_close_to_tell": 2}, "mean_difference": -4.34, "mean_absolute_difference_as_percent_of_the_mean_size": 5.5, "mean_absolute_difference_in_changes_between_members_as_percent_of_their_mean_size": 13.9}, "LDA against r²SCAN+rVV10": {"on_each_member's_sign": {"agree": 5, "disagree": 0}, "on_each_pair's_order": {"agree": 9, "disagree": 0, "too_close_to_tell": 1}, "mean_difference": -0.58, "mean_absolute_difference_as_percent_of_the_mean_size": 1.5, "mean_absolute_difference_in_changes_between_members_as_percent_of_their_mean_size": 11.0}}}, {"quantity": "the polarisation that reverses by the layered hexagonal structure, in μC/cm²", "methods_and_checks": ["DFT, from structures that the learned potential PET-MAD proposed. Each semilocal functional has its own relaxations, and any other method is a single point on those of r²SCAN+rVV10. The nearest checks against measurements follow, for r²SCAN+rVV10. The polarisation, against the remanent one of AlScN, AlBN, AlYN, AlGdN, GaScN and ZnMgO films: 7% off on 15 values (mark 10%); the changes are 37% off; 6 of 6 go the right way. This met our marks."], "members": [{"member": "AlN", "r²SCAN+rVV10": 128.2, "r²SCAN": 128.0, "PBEsol": 127.1, "LDA": 129.1}, {"member": "GaN", "r²SCAN+rVV10": 128.7, "r²SCAN": 128.2, "PBEsol": 128.5, "LDA": 131.2}, {"member": "Al0.75Sc0.25N", "r²SCAN+rVV10": 109.7, "r²SCAN": 110.3, "PBEsol": 108.0, "LDA": 108.6}, {"member": "Al0.67Sc0.33N", "r²SCAN+rVV10": 101.8, "r²SCAN": 103.2, "PBEsol": 99.1, "LDA": 98.2}, {"member": "Al0.83Sc0.17N", "r²SCAN+rVV10": 116.0, "r²SCAN": 116.2, "PBEsol": 114.7, "LDA": 115.9}, {"member": "Ga0.75Sc0.25N", "r²SCAN+rVV10": 114.5, "r²SCAN": 114.6, "PBEsol": 114.7, "LDA": 116.6}], "agreement": {"margin": 0.3, "all methods": {"on_each_member's_sign": {"agree": 6, "disagree": 0}, "on_each_pair's_order": {"agree": 13, "disagree": 1, "too_close_to_tell": 1}}, "r²SCAN against r²SCAN+rVV10": {"on_each_member's_sign": {"agree": 6, "disagree": 0}, "on_each_pair's_order": {"agree": 14, "disagree": 0, "too_close_to_tell": 1}, "mean_difference": 0.267, "mean_absolute_difference_as_percent_of_the_mean_size": 0.4, "mean_absolute_difference_in_changes_between_members_as_percent_of_their_mean_size": 6.3}, "PBEsol against r²SCAN+rVV10": {"on_each_member's_sign": {"agree": 6, "disagree": 0}, "on_each_pair's_order": {"agree": 14, "disagree": 0, "too_close_to_tell": 1}, "mean_difference": -1.13, "mean_absolute_difference_as_percent_of_the_mean_size": 1.0, "mean_absolute_difference_in_changes_between_members_as_percent_of_their_mean_size": 10.0}, "LDA against r²SCAN+rVV10": {"on_each_member's_sign": {"agree": 6, "disagree": 0}, "on_each_pair's_order": {"agree": 14, "disagree": 1}, "mean_difference": 0.117, "mean_absolute_difference_as_percent_of_the_mean_size": 1.5, "mean_absolute_difference_in_changes_between_members_as_percent_of_their_mean_size": 21.5}}}]}